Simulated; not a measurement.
{"formula": "Y6FeSb2", "space_group": "P-62m", "property": "a calculation that gave no result", "of": {"calculation": "small strains"}, "method": {"name": "small strains, for the crystal as relaxed in r²SCAN+rVV10", "program": "The DFT code for the ground state"}, "notes": ["The remaining notes are on the crystal's structure and ground state.", "r²SCAN puts the magnetic metals Cr, Fe and Co too low in energy beside many of their compounds, so one that has been made can seem unstable, most of all where that element is among its competing phases.", "r²SCAN+rVV10 can give a metal moments that are too large, or that the real one lacks, and can choose the wrong order."], "structure": {"cell": {"a": 8.22, "c": 4.176}, "sites": [["Y", "3f", 0.4043, 0, 0], ["Y", "3g", 0.7608, 0, 0.5], ["Fe", "1a", 0, 0, 0], ["Sb", "2d", "1/3", "2/3", 0.5]], "relaxed_in": "r²SCAN+rVV10", "starting_structure": "a measured one from the Crystallography Open Database"}, "ground_state": {"method": "r²SCAN+rVV10", "program": "dft", "energy_above_hull_meV_per_atom": 28, "magnetic_order": "ferrimagnetic"}, "notes_on_the_results": {"notes": ["A strained cell's electrons did not reach self-consistency."]}, "run_times": {"this_calculation": ["r²SCAN+rVV10 relaxation in a fixed cell for the elastic constants, with its SCF unconverged, 4 runs (9 atoms, 686 k-points, spin-polarised): 2.6 to 5.4 min each on 16 vCPUs (AMD EPYC), summing to 16 min."]}}